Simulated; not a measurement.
{"formula": "Sr4Cu3Mn2O4S4", "space_group": "Ibam", "property": "surface energy and work function", "of": {"face": "(0 0 1)", "termination": "half a plane of Cu, with 2 S at 1.35 Å beneath it as cut"}, "method": {"name": "r²SCAN on a slab", "program": "dft", "known_error": "In our r²SCAN tests on four faces of Fe and Ni, work functions were 0.25 to 1.0 eV too low, and Fe's mean surface energy matched measurement; other magnets' are untested."}, "notes": ["The slab was started in the crystal's magnetic order, and no other was tried at the face.", "The surface stress is rough: in our test on one face of a metal, it went from 0.8 to 1.9 N/m with the mesh and the thickness.", "The moments are sizes, for each element's outermost atoms, however deep those lie. Each is within a sphere whose radius is about 0.4 of its atom's shortest bond, so a change in that bond at the face changes the value by that alone.", "The cut leaves half of one plane on each side, and a face that ends in a whole plane can have very different values.", "The cut breaks 18.8 Cu–S (2.39 to 2.40 Å) and 3.1 Cu–Cu (2.88 Å) bonds per nm², for the two new faces together.", "The slab is bare and stoichiometric. A learned potential (PET-OMat) chose its cut and starting positions, from which r²SCAN relaxed it. A reconstruction may have been missed, and no other thickness was tried.", "The remaining notes are on the crystal's structure and ground state.", "r²SCAN can give a metal moments that are too large, or that the real one lacks, and can choose the wrong order."], "caution": "Some of these results are doubtful; see the notes after them.", "values": {"surface_energy_J_per_m2": 0.69, "work_function_eV": 4.66, "tensile_surface_stress_averaged_over_directions_N_per_m": -0.5, "outer_atoms_move_out_from_slab_middle_A": {"Cu": {"least": -0.25, "greatest": -0.08}}, "moment_within_spheres_of_topmost_atoms_μB": {"Mn": {"least": 3.39, "greatest": 3.81}}, "their_moment_within_spheres_in_the_crystal_μB": {"Mn": 3.62}}, "structure": {"cell": {"a": 5.643, "b": 11.289, "c": 17.221}, "sites": [["Sr", "16k", 0.2435, 0.3763, 0.0999], ["Cu", "4a", 0, 0, 0.25], ["Cu", "8g", 0, 0.2553, 0.25], ["Mn", "8j", 0.2453, 0.1259, 0], ["O", "4c", 0, 0, 0], ["O", "4d", 0.5, 0, 0], ["O", "8j", 0.007, 0.7503, 0], ["S", "16k", 0.2419, 0.1271, 0.1718]], "relaxed_in": "r²SCAN", "starting_structure": "a calculated one from the Materials Project", "slab": {"atoms": 68, "thickness_A": 17.2, "surface_cell": {"a": 5.64, "b": 11.29, "gamma": 90.0}}}, "ground_state": {"method": "r²SCAN", "program": "dft", "energy_above_hull_meV_per_atom": 21, "magnetic_order": "antiferromagnetic", "kind_of_order_is_decided_in_this_method": false}, "notes_on_the_results": {"notes": ["Relaxing moves S atoms by up to 2.1 Å, so the values are of a face that has rearranged, and may no longer end as it was cut.", "The remaining notes are on the crystal's structure and ground state.", "The magnetic order is undecided, since the lowest states are too close to rank with confidence."]}, "run_times": {"this_property": ["The learned potential PET-OMat, first guess at the structure, which DFT may not use (68 atoms): 11 s on 4 vCPUs (AMD EPYC).", "The learned potential PET-OMat, screening and relaxations of candidate slabs, 5 runs: from 8 s (at most 96 atoms) to 10 min (at most 136 atoms, 5 faces) on 16 vCPUs, summing to 15 min.", "r²SCAN relaxation in a fixed cell, 2 runs (68 atoms, spin-polarised, cell with vacuum): 4.7 min (21 k-points, 6 steps) and 18 min (28 k-points, 8 steps) on 16 vCPUs (Intel Xeon).", "r²SCAN relaxation in a fixed cell, 2 runs (136 atoms, 14 k-points, spin-polarised, cell with vacuum): 8.1 min (8 steps) and 33 min (12 steps) on 32 vCPUs.", "r²SCAN single point, 5 runs (68 atoms, spin-polarised): from 3.8 min (40 k-points, cell with vacuum) to 8.0 min (50 k-points, cell with vacuum) on 16 vCPUs (AMD EPYC), summing to 29 min.", "r²SCAN single point, 2 runs (136 atoms, 30 k-points, spin-polarised, cell with vacuum): 20 to 26 min each on 32 vCPUs (Intel Xeon).", "r²SCAN single point with band energies (136 atoms, 30 k-points, bands at 14 k-points, spin-polarised, cell with vacuum): 29 min on 32 vCPUs (Intel Xeon).", "r²SCAN single point with band energies (68 atoms, 40 k-points, bands at 18 k-points, spin-polarised, cell with vacuum): 10 min on 16 vCPUs (Intel Xeon).", "Together these used 82 vCPU-hours.", "These runs were for 4 cuts of its faces together."]}}